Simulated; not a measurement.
{"formula": "La5Sn2C2", "space_group": "Pbam", "property": "electric field gradients and quadrupole couplings", "method": {"name": "r²SCAN", "program": "dft", "known_error": "In our tests on 74 crystals, none a known magnet or with a U, 83 quadrupole couplings lay typically 10% from the measured ones, but small ones can be far off, and in four salts with nearly degenerate d orbitals Fe's Mössbauer splittings were mostly 1.6 to 3 times too large."}, "notes": ["The gradients are for atoms at rest. Vzz is the tensor's principal value of largest size. A coupling is the size of eQVzz/h, for the isotope's tabulated quadrupole moment Q (Stone, IAEA, INDC(NDS)-0833, 2021). A site's number counts its element's sites in the structure's order.", "Spin–orbit coupling is left out, which can move the gradients at and beside Sn. In our tests it moved some heavy elements' by next to nothing, and Bi's in Bi₂Se₃ by over half.", "The gradients are those of the magnetic state, whose order, uneven filling of the orbitals or slight distortion can give a site a gradient or an asymmetry that the structure's symmetry forbids. Where it makes a site's atoms differ, the largest is given. An NQR line leaves out the hyperfine field of that order, which would split it.", "The remaining notes are on the crystal's structure and ground state.", "r²SCAN can give a metal moments that are too large, or that the real one lacks, and can choose the wrong order."], "caution": "Some of these results are doubtful; see the notes after them.", "values": {"sites": {"La1": {"Vzz_1e21_V_per_m2": 32.1, "asymmetry": 0.29, "Vzz_axis": "at 89° to its shortest bond (to Sn)", "isotope": "139La", "quadrupole_coupling_size_MHz": 160, "highest_NQR_line_MHz": 33.9}, "La2": {"Vzz_1e21_V_per_m2": 3.75, "asymmetry": 0.49, "Vzz_axis": "along c", "isotope": "139La", "quadrupole_coupling_size_MHz": 18.7, "highest_NQR_line_MHz": 3.91}, "La3": {"Vzz_1e21_V_per_m2": 9.4, "asymmetry": 0.11, "Vzz_axis": "at 58° to its shortest bond (to C)", "isotope": "139La", "quadrupole_coupling_size_MHz": 46.8, "highest_NQR_line_MHz": 10.0}, "Sn": {"Vzz_1e21_V_per_m2": -8.11, "asymmetry": 0.62}, "C": {"Vzz_1e21_V_per_m2": -3.85, "asymmetry": 0.22}}}, "structure": {"cell": {"a": 8.627, "b": 13.323, "c": 4.449}, "sites": [["La", "2a", 0, 0, 0], ["La", "4g", 0.1664, 0.2935, 0], ["La", "4h", 0.162, 0.5579, 0.5], ["Sn", "4h", 0.0519, 0.8256, 0.5], ["C", "4g", 0.0403, 0.4559, 0]], "relaxed_in": "r²SCAN", "starting_structure": "a calculated one from the Open Quantum Materials Database"}, "ground_state": {"method": "r²SCAN", "program": "dft", "energy_above_hull_meV_per_atom": 5, "magnetic_order": "antiferromagnetic"}, "notes_on_the_results": {"notes": ["At Sn and C, a coarser mesh of k-points may change the gradient by up to a quarter, or by 0.04 × 10²¹ V/m² where it is small."]}, "run_times": {"this_property": ["r²SCAN single point with electric field gradients, 2 runs (36 atoms, spin-polarised): 65 s (100 k-points) and 79 s (72 k-points) on 16 vCPUs (AMD EPYC)."]}}